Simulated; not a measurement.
{"formula": "RbSb2Se4", "space_group": "P-1", "property": "electric field gradients and quadrupole couplings", "method": {"name": "r²SCAN+rVV10", "program": "dft", "known_error": "In our tests on 74 crystals, 83 quadrupole couplings of various elements lay typically 10% from the measured ones, and within 25% four times in five, though small ones can be far off."}, "notes": ["The gradients are for atoms at rest. Vzz is the tensor's principal value of largest size. A coupling is the size of eQVzz/h, for the isotope's tabulated quadrupole moment Q (Stone, IAEA, INDC(NDS)-0833, 2021). A site's number counts its element's sites in the structure's order.", "Spin–orbit coupling is left out, which can move the gradients at and beside Sb. In our tests it moved some heavy elements' by next to nothing, and Bi's in Bi₂Se₃ by over half.", "The remaining notes are on the crystal's structure and ground state.", "The gap in r²SCAN+rVV10 is typically 20 to 30% too narrow, by our tests."], "caution": "Some of these results are doubtful; see the notes after them.", "structure": {"cell": {"a": 6.486, "b": 7.04, "c": 9.636, "alpha": 80.87, "beta": 85.76, "gamma": 74.5}, "sites": [["Rb", "2i", 0.1759, 0.183, 0.0618], ["Sb", "2i", 0.1595, 0.1858, 0.5436], ["Sb", "2i", 0.439, 0.5999, 0.6678], ["Se", "2i", 0.0871, 0.4881, 0.7148], ["Se", "2i", 0.2182, 0.8527, 0.3847], ["Se", "2i", 0.3232, 0.9335, 0.771], ["Se", "2i", 0.3926, 0.5944, 0.0847]], "relaxed_in": "r²SCAN+rVV10", "starting_structure": "a calculated one from the Materials Project"}, "values": {"sites": {"Rb": {"Vzz_1e21_V_per_m2": -2.27, "asymmetry": 0.25, "isotope": "87Rb", "quadrupole_coupling_size_MHz": 7.32, "highest_NQR_line_MHz": 3.7}, "Sb1": {"Vzz_1e21_V_per_m2": -21.5, "asymmetry": 0.17, "Vzz_axis": "at 21° to its shortest bond (to Se)", "isotope": "121Sb", "quadrupole_coupling_size_MHz": 282, "highest_NQR_line_MHz": 84.1}, "Sb2": {"Vzz_1e21_V_per_m2": -20.0, "asymmetry": 0.49, "Vzz_axis": "at 44° to its shortest bond (to Se)", "isotope": "121Sb", "quadrupole_coupling_size_MHz": 262, "highest_NQR_line_MHz": 75.4}, "Se1": {"Vzz_1e21_V_per_m2": 24.3, "asymmetry": 0.87}, "Se2": {"Vzz_1e21_V_per_m2": 25.8, "asymmetry": 0.7}, "Se3": {"Vzz_1e21_V_per_m2": -30.1, "asymmetry": 0.53}, "Se4": {"Vzz_1e21_V_per_m2": 48.8, "asymmetry": 0.95}}}, "ground_state": {"method": "r²SCAN+rVV10", "program": "dft", "energy_above_hull_meV_per_atom": 0, "magnetic_order": "none"}, "notes_on_the_results": {"notes": ["By Löwdin's projections, Sb1's p orbital along the axis of Vzz holds 0.95 electrons, and the two across it 0.79 each on average; Sb2's p orbital along the axis of Vzz holds 1.00 electrons, and the two across it 0.80 each on average. These counts move charge from anions to cations, so they compare only between sites with like neighbours, and to about 0.03 electron. In our tests such counts followed large changes of a gradient, but not always those of about 10%.", "Where the asymmetry is near 1, Vzz's sign and axis say little."]}, "run_times": {"this_property": ["r²SCAN+rVV10 single point with electric field gradients (14 atoms, 100 k-points): 13 s on 16 vCPUs (AMD EPYC).", "r²SCAN+rVV10 single point (14 atoms, 100 k-points): 43 s on 16 vCPUs (AMD EPYC).", "Together these used 15 vCPU-minutes."]}}